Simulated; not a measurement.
{"material": "amorphous Zn₀.₉Si₀.₁O₁.₁ on 4H-SiC", "family": "amorphous insulators on GaN and silicon carbide", "design": {"channel": "4H-SiC", "host": "Zn", "guest": "Si", "share": 0.1, "nitrogen": 0}, "what": "one periodic stack of amorphous Zn₀.₉Si₀.₁O₁.₁ and 4H-SiC(0001), with two interfaces", "formula": "Zn55C120H24O79Si126", "method": "Quenched from the melt with the learned potential PET-MAD, and partly relaxed in r²SCAN with the channel's inner planes held. The barriers use this stack's line-up, HSE06 edges for the channel, and dielectric-dependent PBE0 edges for the vibrating glass. The channel is two mirrored halves, whose backs are capped with hydrogen and face each other across a gap.", "check_against_measurements": {"summary": "Barriers for holes were compared with 18 photoemission values from three groups, mostly of simple oxides on GaN. A change of insulator within one group's values was 0.63 eV off, against 1.03 eV for predicting no change, but among the metal oxides alone it was hardly better than predicting no change. Barriers for electrons failed the same check (1.6 eV off, no better than no change), and oxynitrides, the interface's own dipole and the other properties are unchecked.", "properties": {"barrier for holes": {"bar": "missed, with an error in a change of 0.63 eV, where 0.5 was allowed and predicting no change gives 1.03", "least_change_taken_as_resolved": "0.65 eV"}}, "failed": {"barrier for electrons": "an error in a change of 1.63 eV, against a bar of 0.50 and 1.60 for predicting no change"}}, "known_limit": "Against 12 measured cases on GaN and SiC, ten of this method's conduction edges were within about 0.8 eV, as often high as low. MgO's was about 3 eV too low, and that of an oxide of Al and Ti 1.5 eV too high. So a change in the barrier for electrons between insulators was no better than predicting none.", "caveats": ["By our own rule, a cell is partly crystallised if its cations' strongest Bragg peak is over half a perfect crystal's. Glassy ones have 0.15 to 0.4 of it, and some lie between.", "The hybrid's gaps of these glasses can miss those of real films by about 2 eV either way. Silica's is 9.9 eV against a measured 8.9 (Afanas'ev and Stesmans, 2000), and MgO's barriers on GaN are 2.3 eV for holes and 0.1 for electrons, against a measured 1.2 and 2.8 (Supardan and colleagues, 2019)."], "quench_ps": 15.0, "partly_crystallised": false, "strongest_bragg_peak_of_the_cations": 0.251, "barriers_ev": {"electrons": -1.329, "holes": 1.939}, "r2scan_gap_at_one_k_point_ev": 1.509, "largest_force_left_ev_angstrom": 0.078, "structure_from_learned_potential": {"lattice_angstrom": [[9.228, 5.328, 0.0], [-9.228, 5.328, 0.0], [0.0, 0.0, 46.75]], "sites_fractional": [["Si", 0.9978, 0.4987, 0.5865], ["Si", 0.1664, 0.8331, 0.5865], ["Si", 0.999, 0.0021, 0.587], ["Si", 0.1617, 0.3316, 0.5877], ["Si", 0.3333, 0.669, 0.586], ["Si", 0.3303, 0.1642, 0.5872], ["Si", 0.4944, 0.4991, 0.5859], ["Si", 0.6667, 0.8341, 0.586], ["Si", 0.4977, 0.0005, 0.5862], ["Si", 0.6642, 0.3354, 0.5852], ["Si", 0.8333, 0.6683, 0.5855], ["Si", 0.8318, 0.1677, 0.5864], ["C", 0.1642, 0.6662, 0.5729], ["C", 0.3316, 0.9993, 0.5727], ["C", 0.1655, 0.1677, 0.5736], ["C", 0.3285, 0.4988, 0.5732], ["C", 0.5002, 0.835, 0.5727], ["C", 0.4961, 0.3325, 0.5729], ["C", 0.6643, 0.6656, 0.5729], ["C", 0.8333, 0.0018, 0.5729], ["C", 0.6652, 0.1676, 0.573], ["C", 0.8328, 0.501, 0.5726], ["C", 0.0002, 0.8358, 0.5732], ["C", 0.9979, 0.3331, 0.5729], ["Si", 0.1661, 0.6665, 0.5325], ["Si", 0.3329, 0.9998, 0.5325], ["Si", 0.1664, 0.1669, 0.5329], ["Si", 0.332, 0.4994, 0.5326], ["Si", 0.5, 0.8337, 0.5324], ["Si", 0.4989, 0.3329, 0.5325], ["Si", 0.6661, 0.6664, 0.5324], ["Si", 0.8336, 0.0006, 0.5325], ["Si", 0.6665, 0.1666, 0.5325], ["Si", 0.8335, 0.5002, 0.5323], ["Si", 0.0003, 0.8341, 0.5326], ["Si", 0.9998, 0.3332, 0.5326], ["C", 0.1667, 0.5, 0.519], ["C", 0.3333, 0.8333, 0.519], ["C", 0.1667, 1.0, 0.519], ["C", 0.3333, 0.3333, 0.519], ["C", 0.5, 0.6667, 0.519], ["C", 0.5, 0.1667, 0.519], ["C", 0.6667, 0.5, 0.519], ["C", 0.8333, 0.8333, 0.519], ["C", 0.6667, 1.0, 0.519], ["C", 0.8333, 0.3333, 0.519], ["C", 0.0, 0.6667, 0.519], ["C", 0.0, 0.1667, 0.519], ["Si", 0.1667, 0.5, 0.4785], ["Si", 0.3333, 0.8333, 0.4785], ["Si", 0.1667, 1.0, 0.4785], ["Si", 0.3333, 0.3333, 0.4785], ["Si", 0.5, 0.6667, 0.4785], ["Si", 0.5, 0.1667, 0.4785], ["Si", 0.6667, 0.5, 0.4785], ["Si", 0.8333, 0.8333, 0.4785], ["Si", 0.6667, 1.0, 0.4785], ["Si", 0.8333, 0.3333, 0.4785], ["Si", 0.0, 0.6667, 0.4785], ["Si", 0.0, 0.1667, 0.4785], ["C", 0.1667, 0.6667, 0.465], ["C", 0.3333, 0.0, 0.465], ["C", 0.1667, 0.1667, 0.465], ["C", 0.3333, 0.5, 0.465], ["C", 0.5, 0.8333, 0.465], ["C", 0.5, 0.3333, 0.465], ["C", 0.6667, 0.6667, 0.465], ["C", 0.8333, 0.0, 0.465], ["C", 0.6667, 0.1667, 0.465], ["C", 0.8333, 0.5, 0.465], ["C", 0.0, 0.8333, 0.465], ["C", 0.0, 0.3333, 0.465], ["Si", 0.1667, 0.6667, 0.4246], ["Si", 0.3333, 0.0, 0.4246], ["Si", 0.1667, 0.1667, 0.4246], ["Si", 0.3333, 0.5, 0.4246], ["Si", 0.5, 0.8333, 0.4246], ["Si", 0.5, 0.3333, 0.4246], ["Si", 0.6667, 0.6667, 0.4246], ["Si", 0.8333, 0.0, 0.4246], ["Si", 0.6667, 0.1667, 0.4246], ["Si", 0.8333, 0.5, 0.4246], ["Si", 0.0, 0.8333, 0.4246], ["Si", 0.0, 0.3333, 0.4246], ["C", 1.0, 0.5, 0.4113], ["C", 0.1667, 0.8333, 0.4113], ["C", 0.0, 0.0, 0.4113], ["C", 0.1667, 0.3333, 0.4113], ["C", 0.3333, 0.6667, 0.4113], ["C", 0.3333, 0.1667, 0.4113], ["C", 0.5, 0.5, 0.4113], ["C", 0.6667, 0.8333, 0.4113], ["C", 0.5, 1.0, 0.4113], ["C", 0.6667, 0.3333, 0.4113], ["C", 0.8333, 0.6667, 0.4113], ["C", 0.8333, 0.1667, 0.4113], ["Si", 1.0, 0.5, 0.3708], ["Si", 0.1667, 0.8333, 0.3708], ["Si", 0.0, 0.0, 0.3708], ["Si", 0.1667, 0.3333, 0.3708], ["Si", 0.3333, 0.6667, 0.3708], ["Si", 0.3333, 0.1667, 0.3708], ["Si", 0.5, 0.5, 0.3708], ["Si", 0.6667, 0.8333, 0.3708], ["Si", 0.5, 1.0, 0.3708], ["Si", 0.6667, 0.3333, 0.3708], ["Si", 0.8333, 0.6667, 0.3708], ["Si", 0.8333, 0.1667, 0.3708], ["C", 0.1667, 0.6667, 0.3573], ["C", 0.3333, 0.0, 0.3573], ["C", 0.1667, 0.1667, 0.3573], ["C", 0.3333, 0.5, 0.3573], ["C", 0.5, 0.8333, 0.3573], ["C", 0.5, 0.3333, 0.3573], ["C", 0.6667, 0.6667, 0.3573], ["C", 0.8333, 0.0, 0.3573], ["C", 0.6667, 0.1667, 0.3573], ["C", 0.8333, 0.5, 0.3573], ["C", 0.0, 0.8333, 0.3573], ["C", 0.0, 0.3333, 0.3573], ["H", 0.1667, 0.6667, 0.3344], ["H", 0.3333, 0.0, 0.3344], ["H", 0.1667, 0.1667, 0.3344], ["H", 0.3333, 0.5, 0.3344], ["H", 0.5, 0.8333, 0.3344], ["H", 0.5, 0.3333, 0.3344], ["H", 0.6667, 0.6667, 0.3344], ["H", 0.8333, 0.0, 0.3344], ["H", 0.6667, 0.1667, 0.3344], ["H", 0.8333, 0.5, 0.3344], ["H", 0.0, 0.8333, 0.3344], ["H", 0.0, 0.3333, 0.3344], ["Si", 0.0014, 0.5034, 0.0004], ["Si", 0.1695, 0.8382, 0.0009], ["Si", 0.0034, 0.002, 0.0003], ["Si", 0.1688, 0.3349, 0.0004], ["Si", 0.3359, 0.6712, 0.9987], ["Si", 0.3356, 0.1722, 0.9998], ["Si", 0.5033, 0.5067, 0.9988], ["Si", 0.6694, 0.8413, 0.0], ["Si", 0.4964, 0.0037, 0.9998], ["Si", 0.6661, 0.3379, 0.9993], ["Si", 0.8342, 0.6702, 0.9997], ["Si", 0.8343, 0.17, 0.9991], ["C", 0.1694, 0.6699, 0.0132], ["C", 0.3339, 0.0051, 0.014], ["C", 0.1687, 0.1694, 0.0138], ["C", 0.3357, 0.5041, 0.0126], ["C", 0.5007, 0.8378, 0.0129], ["C", 0.5015, 0.3394, 0.013], ["C", 0.6681, 0.6721, 0.0129], ["C", 0.8364, 0.0053, 0.0133], ["C", 0.667, 0.1699, 0.0125], ["C", 0.8335, 0.5027, 0.0132], ["C", 0.0009, 0.8344, 0.0138], ["C", 0.0009, 0.3352, 0.013], ["Si", 0.1673, 0.6672, 0.0537], ["Si", 0.3335, 0.001, 0.054], ["Si", 0.1671, 0.167, 0.0539], ["Si", 0.334, 0.5008, 0.0534], ["Si", 0.5, 0.8341, 0.0535], ["Si", 0.5003, 0.3346, 0.0535], ["Si", 0.6668, 0.6674, 0.0535], ["Si", 0.8338, 0.0011, 0.0537], ["Si", 0.6667, 0.1672, 0.0533], ["Si", 0.8332, 0.5005, 0.0536], ["Si", 1.0, 0.8332, 0.0539], ["Si", 0.9999, 0.3332, 0.0536], ["C", 0.1667, 0.5, 0.0672], ["C", 0.3333, 0.8333, 0.0672], ["C", 0.1667, 1.0, 0.0672], ["C", 0.3333, 0.3333, 0.0672], ["C", 0.5, 0.6667, 0.0672], ["C", 0.5, 0.1667, 0.0672], ["C", 0.6667, 0.5, 0.0672], ["C", 0.8333, 0.8333, 0.0672], ["C", 0.6667, 1.0, 0.0672], ["C", 0.8333, 0.3333, 0.0672], ["C", 0.0, 0.6667, 0.0672], ["C", 0.0, 0.1667, 0.0672], ["Si", 0.1667, 0.5, 0.1077], ["Si", 0.3333, 0.8333, 0.1077], ["Si", 0.1667, 1.0, 0.1077], ["Si", 0.3333, 0.3333, 0.1077], ["Si", 0.5, 0.6667, 0.1077], ["Si", 0.5, 0.1667, 0.1077], ["Si", 0.6667, 0.5, 0.1077], ["Si", 0.8333, 0.8333, 0.1077], ["Si", 0.6667, 1.0, 0.1077], ["Si", 0.8333, 0.3333, 0.1077], ["Si", 0.0, 0.6667, 0.1077], ["Si", 0.0, 0.1667, 0.1077], ["C", 0.1667, 0.6667, 0.1212], ["C", 0.3333, 0.0, 0.1212], ["C", 0.1667, 0.1667, 0.1212], ["C", 0.3333, 0.5, 0.1212], ["C", 0.5, 0.8333, 0.1212], ["C", 0.5, 0.3333, 0.1212], ["C", 0.6667, 0.6667, 0.1212], ["C", 0.8333, 0.0, 0.1212], ["C", 0.6667, 0.1667, 0.1212], ["C", 0.8333, 0.5, 0.1212], ["C", 0.0, 0.8333, 0.1212], ["C", 0.0, 0.3333, 0.1212], ["Si", 0.1667, 0.6667, 0.1616], ["Si", 0.3333, 0.0, 0.1616], ["Si", 0.1667, 0.1667, 0.1616], ["Si", 0.3333, 0.5, 0.1616], ["Si", 0.5, 0.8333, 0.1616], ["Si", 0.5, 0.3333, 0.1616], ["Si", 0.6667, 0.6667, 0.1616], ["Si", 0.8333, 0.0, 0.1616], ["Si", 0.6667, 0.1667, 0.1616], ["Si", 0.8333, 0.5, 0.1616], ["Si", 0.0, 0.8333, 0.1616], ["Si", 0.0, 0.3333, 0.1616], ["C", 1.0, 0.5, 0.1749], ["C", 0.1667, 0.8333, 0.1749], ["C", 0.0, 0.0, 0.1749], ["C", 0.1667, 0.3333, 0.1749], ["C", 0.3333, 0.6667, 0.1749], ["C", 0.3333, 0.1667, 0.1749], ["C", 0.5, 0.5, 0.1749], ["C", 0.6667, 0.8333, 0.1749], ["C", 0.5, 1.0, 0.1749], ["C", 0.6667, 0.3333, 0.1749], ["C", 0.8333, 0.6667, 0.1749], ["C", 0.8333, 0.1667, 0.1749], ["Si", 1.0, 0.5, 0.2154], ["Si", 0.1667, 0.8333, 0.2154], ["Si", 0.0, 0.0, 0.2154], ["Si", 0.1667, 0.3333, 0.2154], ["Si", 0.3333, 0.6667, 0.2154], ["Si", 0.3333, 0.1667, 0.2154], ["Si", 0.5, 0.5, 0.2154], ["Si", 0.6667, 0.8333, 0.2154], ["Si", 0.5, 1.0, 0.2154], ["Si", 0.6667, 0.3333, 0.2154], ["Si", 0.8333, 0.6667, 0.2154], ["Si", 0.8333, 0.1667, 0.2154], ["C", 0.1667, 0.6667, 0.2289], ["C", 0.3333, 0.0, 0.2289], ["C", 0.1667, 0.1667, 0.2289], ["C", 0.3333, 0.5, 0.2289], ["C", 0.5, 0.8333, 0.2289], ["C", 0.5, 0.3333, 0.2289], ["C", 0.6667, 0.6667, 0.2289], ["C", 0.8333, 0.0, 0.2289], ["C", 0.6667, 0.1667, 0.2289], ["C", 0.8333, 0.5, 0.2289], ["C", 0.0, 0.8333, 0.2289], ["C", 0.0, 0.3333, 0.2289], ["H", 0.1667, 0.6667, 0.2518], ["H", 0.3333, 0.0, 0.2518], ["H", 0.1667, 0.1667, 0.2518], ["H", 0.3333, 0.5, 0.2518], ["H", 0.5, 0.8333, 0.2518], ["H", 0.5, 0.3333, 0.2518], ["H", 0.6667, 0.6667, 0.2518], ["H", 0.8333, 0.0, 0.2518], ["H", 0.6667, 0.1667, 0.2518], ["H", 0.8333, 0.5, 0.2518], ["H", 0.0, 0.8333, 0.2518], ["H", 0.0, 0.3333, 0.2518], ["O", 0.1158, 0.3883, 0.7559], ["O", 0.4653, 0.8202, 0.8496], ["Si", 0.8411, 0.0876, 0.7885], ["Zn", 0.7117, 0.8587, 0.7365], ["Zn", 0.821, 0.3313, 0.644], ["O", 0.0787, 0.7273, 0.9162], ["O", 0.6532, 0.199, 0.6692], ["O", 0.7024, 0.9528, 0.8046], ["O", 0.795, 0.6132, 0.8695], ["O", 0.9934, 0.493, 0.622], ["Zn", 0.7038, 0.5832, 0.7958], ["O", 0.6276, 0.6356, 0.6655], ["Zn", 0.9666, 0.8941, 0.7625], ["O", 0.4538, 0.1306, 0.769], ["O", 0.4242, 0.3008, 0.864], ["O", 0.4969, 0.003, 0.6215], ["O", 0.1123, 0.113, 0.859], ["O", 0.4769, 0.3523, 0.6662], ["O", 0.8844, 0.7708, 0.7979], ["O", 0.5511, 0.4762, 0.769], ["O", 0.5855, 0.703, 0.9091], ["Zn", 0.8557, 0.6657, 0.7015], ["O", 0.3712, 0.3535, 0.7264], ["O", 0.2813, 0.0674, 0.9044], ["O", 0.2799, 0.2255, 0.794], ["Zn", 0.3222, 0.0122, 0.9431], ["Si", 0.537, 0.4976, 0.735], ["O", 0.1724, 0.3279, 0.9656], ["O", 0.114, 0.1948, 0.6893], ["Zn", 0.7022, 0.353, 0.6982], ["Zn", 0.8096, 0.3402, 0.8152], ["Zn", 0.3064, 0.2196, 0.6876], ["Zn", 0.4161, 0.6018, 0.9334], ["O", 0.823, 0.0264, 0.6726], ["O", 0.0522, 0.2093, 0.9153], ["Zn", 0.9406, 0.1439, 0.851], ["Zn", 0.0033, 0.8162, 0.9423], ["O", 0.9734, 0.838, 0.6706], ["Zn", 0.1903, 0.38, 0.7138], ["O", 0.6625, 0.3429, 0.9642], ["O", 0.6747, 0.8393, 0.6206], ["Zn", 0.1549, 0.9864, 0.6446], ["Si", 0.1339, 0.6099, 0.7004], ["O", 0.5561, 0.2498, 0.9065], ["Zn", 0.1709, 0.3263, 0.7921], ["O", 0.7454, 0.2356, 0.7238], ["O", 0.1125, 0.6842, 0.8544], ["Zn", 0.7079, 0.2135, 0.8881], ["Zn", 0.4708, 0.6986, 0.6908], ["O", 0.8684, 0.3992, 0.9038], ["Zn", 0.6931, 0.7049, 0.9436], ["O", 0.1479, 0.3282, 0.6231], ["O", 0.8683, 0.8308, 0.7242], ["Zn", 0.4087, 0.7843, 0.7437], ["O", 0.0001, 0.006, 0.6225], ["Zn", 0.4901, 0.293, 0.795], ["O", 0.0592, 0.6949, 0.7152], ["Zn", 0.0051, 0.6712, 0.6463], ["O", 0.1768, 0.8446, 0.9659], ["Zn", 0.2978, 0.8661, 0.8509], ["O", 0.344, 0.1777, 0.965], ["Zn", 0.6646, 0.0554, 0.6961], ["O", 0.2597, 0.5208, 0.8097], ["Zn", 0.8308, 0.3731, 0.944], ["O", 0.3357, 0.674, 0.9635], ["Zn", 0.4895, 0.1739, 0.6455], ["Zn", 0.0275, 0.3816, 0.8947], ["O", 0.0008, 0.5035, 0.9656], ["O", 0.5392, 0.6511, 0.7286], ["Zn", 0.6247, 0.0112, 0.8381], ["O", 0.3254, 0.1509, 0.6219], ["Si", 0.4726, 0.4966, 0.6555], ["O", 0.0085, 0.9955, 0.9658], ["Zn", 0.4397, 0.6588, 0.8253], ["Zn", 0.9596, 0.6147, 0.8861], ["Zn", 0.6187, 0.1251, 0.7552], ["O", 0.8789, 0.0249, 0.7602], ["O", 0.6625, 0.3407, 0.6203], ["Zn", 0.494, 0.3348, 0.9405], ["Zn", 0.6605, 0.9878, 0.6428], ["O", 0.3399, 0.5065, 0.67], ["Zn", 0.7033, 0.5103, 0.6446], ["O", 0.2898, 0.7651, 0.7742], ["O", 0.7856, 0.926, 0.8601], ["Zn", 0.184, 0.0824, 0.8242], ["O", 0.1689, 0.8315, 0.622], ["Zn", 0.1894, 0.5097, 0.6425], ["O", 0.829, 0.1681, 0.9632], ["Zn", 0.161, 0.6507, 0.942], ["Zn", 0.3029, 0.1835, 0.7525], ["Zn", 0.9313, 0.3205, 0.7388], ["O", 0.8313, 0.675, 0.9645], ["O", 0.4845, 0.4949, 0.6207], ["O", 0.6629, 0.3997, 0.8166], ["O", 0.1689, 0.6613, 0.6667], ["Zn", 0.7676, 0.8272, 0.8244], ["O", 0.1101, 0.3647, 0.8606], ["Zn", 0.7858, 0.7722, 0.8843], ["Zn", 0.9577, 0.993, 0.6965], ["O", 0.0408, 0.4336, 0.7018], ["Si", 0.1907, 0.3421, 0.9316], ["O", 0.9886, 0.5225, 0.8054], ["O", 0.5911, 0.9455, 0.7348], ["O", 0.8397, 0.6734, 0.6205], ["Si", 0.4241, 0.1682, 0.8836], ["O", 0.793, 0.2093, 0.7815], ["O", 0.8429, 0.5129, 0.6713], ["O", 0.4464, 0.0625, 0.8617], ["Zn", 0.282, 0.9376, 0.7784], ["O", 0.778, 0.2031, 0.8482], ["O", 0.9859, 0.162, 0.8088], ["Zn", 0.6148, 0.4751, 0.8524], ["O", 0.3349, 0.6741, 0.6205], ["O", 0.5107, 0.8769, 0.6734], ["O", 0.6686, 0.4941, 0.7181], ["Zn", 0.9051, 0.0527, 0.94], ["Zn", 0.9971, 0.165, 0.6479], ["O", 0.5127, 0.5172, 0.9631], ["O", 0.1959, 0.4936, 0.9211], ["O", 0.1988, 0.9143, 0.8167], ["Zn", 0.3491, 0.8302, 0.6466], ["Zn", 0.5946, 0.8595, 0.8845], ["O", 0.2835, 0.0303, 0.6791], ["O", 0.5996, 0.6276, 0.8277], ["Zn", 0.1509, 0.5661, 0.778], ["O", 0.9099, 0.894, 0.915], ["O", 0.8307, 0.1702, 0.622], ["O", 0.3398, 0.3644, 0.9175], ["Zn", 0.0197, 0.7163, 0.8185], ["Zn", 0.1213, 0.522, 0.8376], ["O", 0.6733, 0.8542, 0.9647], ["Zn", 0.8088, 0.8212, 0.6468], ["Zn", 0.636, 0.0026, 0.9449], ["O", 0.2895, 0.651, 0.7148], ["O", 0.1653, 0.9786, 0.7477], ["Zn", 0.2579, 0.3198, 0.8721], ["Zn", 0.1621, 0.9024, 0.7084], ["O", 0.4825, 0.003, 0.9646], ["Zn", 0.0856, 0.0265, 0.8958], ["O", 0.6775, 0.0354, 0.9061]]}, "structure_after_r2scan": {"lattice_angstrom": [[9.228, 5.328, 0.0], [-9.228, 5.328, 0.0], [0.0, 0.0, 46.75]], "sites_fractional": [["Si", 0.9983, 0.4958, 0.5862], ["Si", 0.167, 0.8293, 0.5865], ["Si", 0.9994, 0.9981, 0.5868], ["Si", 0.1617, 0.3279, 0.5875], ["Si", 0.3339, 0.6656, 0.586], ["Si", 0.3305, 0.161, 0.5872], ["Si", 0.4952, 0.4957, 0.5859], ["Si", 0.6668, 0.8305, 0.5861], ["Si", 0.4979, 0.9972, 0.5861], ["Si", 0.6647, 0.3322, 0.5851], ["Si", 0.8332, 0.6648, 0.5856], ["Si", 0.8322, 0.1642, 0.5862], ["C", 0.1651, 0.6632, 0.5729], ["C", 0.3318, 0.9965, 0.5728], ["C", 0.1657, 0.1645, 0.5737], ["C", 0.3293, 0.4959, 0.5734], ["C", 0.5005, 0.8321, 0.5728], ["C", 0.4966, 0.3297, 0.573], ["C", 0.6645, 0.6626, 0.5731], ["C", 0.8335, 0.9984, 0.573], ["C", 0.6654, 0.1647, 0.5731], ["C", 0.833, 0.4982, 0.5726], ["C", 0.0005, 0.8322, 0.5733], ["C", 0.9981, 0.3302, 0.5729], ["Si", 0.1662, 0.666, 0.5325], ["Si", 0.3329, 0.9992, 0.5325], ["Si", 0.1665, 0.1664, 0.5328], ["Si", 0.3321, 0.4988, 0.5327], ["Si", 0.5001, 0.8333, 0.5325], ["Si", 0.4989, 0.3324, 0.5325], ["Si", 0.6661, 0.6658, 0.5325], ["Si", 0.8337, 0.0, 0.5325], ["Si", 0.6664, 0.1661, 0.5324], ["Si", 0.8335, 0.4998, 0.5323], ["Si", 0.0004, 0.8335, 0.5326], ["Si", 0.9998, 0.3327, 0.5325], ["C", 0.1667, 0.5, 0.519], ["C", 0.3333, 0.8333, 0.519], ["C", 0.1667, 1.0, 0.519], ["C", 0.3333, 0.3333, 0.519], ["C", 0.5, 0.6667, 0.519], ["C", 0.5, 0.1667, 0.519], ["C", 0.6667, 0.5, 0.519], ["C", 0.8333, 0.8333, 0.519], ["C", 0.6667, 1.0, 0.519], ["C", 0.8333, 0.3333, 0.519], ["C", 0.0, 0.6667, 0.519], ["C", 0.0, 0.1667, 0.519], ["Si", 0.1667, 0.5, 0.4785], ["Si", 0.3333, 0.8333, 0.4785], ["Si", 0.1667, 1.0, 0.4785], ["Si", 0.3333, 0.3333, 0.4785], ["Si", 0.5, 0.6667, 0.4785], ["Si", 0.5, 0.1667, 0.4785], ["Si", 0.6667, 0.5, 0.4785], ["Si", 0.8333, 0.8333, 0.4785], ["Si", 0.6667, 1.0, 0.4785], ["Si", 0.8333, 0.3333, 0.4785], ["Si", 0.0, 0.6667, 0.4785], ["Si", 0.0, 0.1667, 0.4785], ["C", 0.1667, 0.6667, 0.465], ["C", 0.3333, 0.0, 0.465], ["C", 0.1667, 0.1667, 0.465], ["C", 0.3333, 0.5, 0.465], ["C", 0.5, 0.8333, 0.465], ["C", 0.5, 0.3333, 0.465], ["C", 0.6667, 0.6667, 0.465], ["C", 0.8333, 0.0, 0.465], ["C", 0.6667, 0.1667, 0.465], ["C", 0.8333, 0.5, 0.465], ["C", 0.0, 0.8333, 0.465], ["C", 0.0, 0.3333, 0.465], ["Si", 0.1667, 0.6667, 0.4246], ["Si", 0.3333, 0.0, 0.4246], ["Si", 0.1667, 0.1667, 0.4246], ["Si", 0.3333, 0.5, 0.4246], ["Si", 0.5, 0.8333, 0.4246], ["Si", 0.5, 0.3333, 0.4246], ["Si", 0.6667, 0.6667, 0.4246], ["Si", 0.8333, 0.0, 0.4246], ["Si", 0.6667, 0.1667, 0.4246], ["Si", 0.8333, 0.5, 0.4246], ["Si", 0.0, 0.8333, 0.4246], ["Si", 0.0, 0.3333, 0.4246], ["C", 1.0, 0.5, 0.4113], ["C", 0.1667, 0.8333, 0.4113], ["C", 0.0, 0.0, 0.4113], ["C", 0.1667, 0.3333, 0.4113], ["C", 0.3333, 0.6667, 0.4113], ["C", 0.3333, 0.1667, 0.4113], ["C", 0.5, 0.5, 0.4113], ["C", 0.6667, 0.8333, 0.4113], ["C", 0.5, 1.0, 0.4113], ["C", 0.6667, 0.3333, 0.4113], ["C", 0.8333, 0.6667, 0.4113], ["C", 0.8333, 0.1667, 0.4113], ["Si", 1.0, 0.5, 0.3708], ["Si", 0.1667, 0.8333, 0.3708], ["Si", 0.0, 0.0, 0.3708], ["Si", 0.1667, 0.3333, 0.3708], ["Si", 0.3333, 0.6667, 0.3708], ["Si", 0.3333, 0.1667, 0.3708], ["Si", 0.5, 0.5, 0.3708], ["Si", 0.6667, 0.8333, 0.3708], ["Si", 0.5, 1.0, 0.3708], ["Si", 0.6667, 0.3333, 0.3708], ["Si", 0.8333, 0.6667, 0.3708], ["Si", 0.8333, 0.1667, 0.3708], ["C", 0.1667, 0.6667, 0.3573], ["C", 0.3333, 0.0, 0.3573], ["C", 0.1667, 0.1667, 0.3573], ["C", 0.3333, 0.5, 0.3573], ["C", 0.5, 0.8333, 0.3573], ["C", 0.5, 0.3333, 0.3573], ["C", 0.6667, 0.6667, 0.3573], ["C", 0.8333, 0.0, 0.3573], ["C", 0.6667, 0.1667, 0.3573], ["C", 0.8333, 0.5, 0.3573], ["C", 0.0, 0.8333, 0.3573], ["C", 0.0, 0.3333, 0.3573], ["H", 0.1667, 0.6667, 0.3344], ["H", 0.3333, 0.0, 0.3344], ["H", 0.1667, 0.1667, 0.3344], ["H", 0.3333, 0.5, 0.3344], ["H", 0.5, 0.8333, 0.3344], ["H", 0.5, 0.3333, 0.3344], ["H", 0.6667, 0.6667, 0.3344], ["H", 0.8333, 0.0, 0.3344], ["H", 0.6667, 0.1667, 0.3344], ["H", 0.8333, 0.5, 0.3344], ["H", 0.0, 0.8333, 0.3344], ["H", 0.0, 0.3333, 0.3344], ["Si", 0.002, 0.5029, 1.0], ["Si", 0.1691, 0.8364, 0.001], ["Si", 0.9996, 0.0009, 0.9993], ["Si", 0.1696, 0.3341, 0.0005], ["Si", 0.3347, 0.6707, 0.9993], ["Si", 0.3337, 0.1682, 0.0002], ["Si", 0.5016, 0.505, 0.9995], ["Si", 0.6678, 0.8377, 0.0003], ["Si", 0.4984, 0.002, 0.0002], ["Si", 0.6657, 0.3358, 0.9991], ["Si", 0.8339, 0.6672, 0.0003], ["Si", 0.8343, 0.1699, 0.9992], ["C", 0.1682, 0.6689, 0.0133], ["C", 0.3341, 0.0025, 0.014], ["C", 0.1667, 0.1668, 0.0134], ["C", 0.3349, 0.5035, 0.0129], ["C", 0.5005, 0.836, 0.0133], ["C", 0.5005, 0.3372, 0.0128], ["C", 0.668, 0.6699, 0.0131], ["C", 0.8346, 0.0037, 0.013], ["C", 0.6669, 0.1693, 0.0127], ["C", 0.8335, 0.5003, 0.0131], ["C", 0.0007, 0.8345, 0.0133], ["C", 0.002, 0.3352, 0.0127], ["Si", 0.1669, 0.6668, 0.0538], ["Si", 0.3335, 0.0004, 0.0541], ["Si", 0.1664, 0.1662, 0.0537], ["Si", 0.3338, 0.5008, 0.0536], ["Si", 0.4999, 0.8337, 0.0537], ["Si", 0.5002, 0.3342, 0.0535], ["Si", 0.6668, 0.6671, 0.0537], ["Si", 0.8336, 0.0009, 0.0536], ["Si", 0.6667, 0.1671, 0.0535], ["Si", 0.8331, 0.4997, 0.0536], ["Si", 0.0, 0.8335, 0.0537], ["Si", 0.0001, 0.3332, 0.0535], ["C", 0.1667, 0.5, 0.0672], ["C", 0.3333, 0.8333, 0.0672], ["C", 0.1667, 1.0, 0.0672], ["C", 0.3333, 0.3333, 0.0672], ["C", 0.5, 0.6667, 0.0672], ["C", 0.5, 0.1667, 0.0672], ["C", 0.6667, 0.5, 0.0672], ["C", 0.8333, 0.8333, 0.0672], ["C", 0.6667, 1.0, 0.0672], ["C", 0.8333, 0.3333, 0.0672], ["C", 0.0, 0.6667, 0.0672], ["C", 0.0, 0.1667, 0.0672], ["Si", 0.1667, 0.5, 0.1077], ["Si", 0.3333, 0.8333, 0.1077], ["Si", 0.1667, 1.0, 0.1077], ["Si", 0.3333, 0.3333, 0.1077], ["Si", 0.5, 0.6667, 0.1077], ["Si", 0.5, 0.1667, 0.1077], ["Si", 0.6667, 0.5, 0.1077], ["Si", 0.8333, 0.8333, 0.1077], ["Si", 0.6667, 1.0, 0.1077], ["Si", 0.8333, 0.3333, 0.1077], ["Si", 0.0, 0.6667, 0.1077], ["Si", 0.0, 0.1667, 0.1077], ["C", 0.1667, 0.6667, 0.1212], ["C", 0.3333, 0.0, 0.1212], ["C", 0.1667, 0.1667, 0.1212], ["C", 0.3333, 0.5, 0.1212], ["C", 0.5, 0.8333, 0.1212], ["C", 0.5, 0.3333, 0.1212], ["C", 0.6667, 0.6667, 0.1212], ["C", 0.8333, 0.0, 0.1212], ["C", 0.6667, 0.1667, 0.1212], ["C", 0.8333, 0.5, 0.1212], ["C", 0.0, 0.8333, 0.1212], ["C", 0.0, 0.3333, 0.1212], ["Si", 0.1667, 0.6667, 0.1616], ["Si", 0.3333, 0.0, 0.1616], ["Si", 0.1667, 0.1667, 0.1616], ["Si", 0.3333, 0.5, 0.1616], ["Si", 0.5, 0.8333, 0.1616], ["Si", 0.5, 0.3333, 0.1616], ["Si", 0.6667, 0.6667, 0.1616], ["Si", 0.8333, 0.0, 0.1616], ["Si", 0.6667, 0.1667, 0.1616], ["Si", 0.8333, 0.5, 0.1616], ["Si", 0.0, 0.8333, 0.1616], ["Si", 0.0, 0.3333, 0.1616], ["C", 1.0, 0.5, 0.1749], ["C", 0.1667, 0.8333, 0.1749], ["C", 0.0, 0.0, 0.1749], ["C", 0.1667, 0.3333, 0.1749], ["C", 0.3333, 0.6667, 0.1749], ["C", 0.3333, 0.1667, 0.1749], ["C", 0.5, 0.5, 0.1749], ["C", 0.6667, 0.8333, 0.1749], ["C", 0.5, 1.0, 0.1749], ["C", 0.6667, 0.3333, 0.1749], ["C", 0.8333, 0.6667, 0.1749], ["C", 0.8333, 0.1667, 0.1749], ["Si", 1.0, 0.5, 0.2154], ["Si", 0.1667, 0.8333, 0.2154], ["Si", 0.0, 0.0, 0.2154], ["Si", 0.1667, 0.3333, 0.2154], ["Si", 0.3333, 0.6667, 0.2154], ["Si", 0.3333, 0.1667, 0.2154], ["Si", 0.5, 0.5, 0.2154], ["Si", 0.6667, 0.8333, 0.2154], ["Si", 0.5, 1.0, 0.2154], ["Si", 0.6667, 0.3333, 0.2154], ["Si", 0.8333, 0.6667, 0.2154], ["Si", 0.8333, 0.1667, 0.2154], ["C", 0.1667, 0.6667, 0.2289], ["C", 0.3333, 0.0, 0.2289], ["C", 0.1667, 0.1667, 0.2289], ["C", 0.3333, 0.5, 0.2289], ["C", 0.5, 0.8333, 0.2289], ["C", 0.5, 0.3333, 0.2289], ["C", 0.6667, 0.6667, 0.2289], ["C", 0.8333, 0.0, 0.2289], ["C", 0.6667, 0.1667, 0.2289], ["C", 0.8333, 0.5, 0.2289], ["C", 0.0, 0.8333, 0.2289], ["C", 0.0, 0.3333, 0.2289], ["H", 0.1667, 0.6667, 0.2518], ["H", 0.3333, 0.0, 0.2518], ["H", 0.1667, 0.1667, 0.2518], ["H", 0.3333, 0.5, 0.2518], ["H", 0.5, 0.8333, 0.2518], ["H", 0.5, 0.3333, 0.2518], ["H", 0.6667, 0.6667, 0.2518], ["H", 0.8333, 0.0, 0.2518], ["H", 0.6667, 0.1667, 0.2518], ["H", 0.8333, 0.5, 0.2518], ["H", 0.0, 0.8333, 0.2518], ["H", 0.0, 0.3333, 0.2518], ["O", 0.1207, 0.3564, 0.7566], ["O", 0.4727, 0.7857, 0.8516], ["Si", 0.8442, 0.0566, 0.7899], ["Zn", 0.7182, 0.8355, 0.7366], ["Zn", 0.8231, 0.3234, 0.6433], ["O", 0.0883, 0.7354, 0.913], ["O", 0.6573, 0.1868, 0.6691], ["O", 0.7031, 0.9254, 0.806], ["O", 0.7974, 0.5809, 0.87], ["O", 0.9948, 0.489, 0.6218], ["Zn", 0.7094, 0.5508, 0.7965], ["O", 0.6252, 0.6256, 0.6663], ["Zn", 0.9716, 0.8641, 0.7626], ["O", 0.4583, 0.1003, 0.7695], ["O", 0.4317, 0.2625, 0.8637], ["O", 0.4975, 0.9976, 0.6217], ["O", 0.1174, 0.0524, 0.8615], ["O", 0.4814, 0.342, 0.6662], ["O", 0.8888, 0.7383, 0.7981], ["O", 0.5556, 0.4458, 0.7698], ["O", 0.5913, 0.6863, 0.91], ["Zn", 0.8599, 0.6487, 0.7013], ["O", 0.3767, 0.3272, 0.7273], ["O", 0.3105, 0.038, 0.9036], ["O", 0.2848, 0.1909, 0.7953], ["Zn", 0.3357, 0.0087, 0.944], ["Si", 0.5404, 0.4725, 0.736], ["O", 0.1821, 0.3306, 0.9658], ["O", 0.1192, 0.1783, 0.69], ["Zn", 0.7131, 0.3376, 0.6988], ["Zn", 0.8164, 0.3081, 0.8158], ["Zn", 0.3131, 0.2056, 0.6877], ["Zn", 0.4253, 0.6147, 0.9358], ["O", 0.8268, 0.0114, 0.6722], ["O", 0.0616, 0.2118, 0.9157], ["Zn", 0.9523, 0.1032, 0.8528], ["Zn", 0.0043, 0.8156, 0.9453], ["O", 0.9791, 0.8257, 0.6702], ["Zn", 0.1925, 0.36, 0.7139], ["O", 0.6626, 0.3394, 0.9635], ["O", 0.6748, 0.8331, 0.6208], ["Zn", 0.1587, 0.9797, 0.6441], ["Si", 0.1368, 0.5918, 0.7011], ["O", 0.5864, 0.2158, 0.9023], ["Zn", 0.1749, 0.2912, 0.7935], ["O", 0.7498, 0.2136, 0.7243], ["O", 0.1169, 0.6426, 0.8549], ["Zn", 0.746, 0.1974, 0.8884], ["Zn", 0.4735, 0.6848, 0.6899], ["O", 0.8938, 0.3884, 0.9049], ["Zn", 0.696, 0.697, 0.9448], ["O", 0.1468, 0.3206, 0.623], ["O", 0.8755, 0.8126, 0.7236], ["Zn", 0.4212, 0.7462, 0.7451], ["O", 0.0009, 0.9978, 0.6225], ["Zn", 0.4953, 0.2617, 0.7959], ["O", 0.0632, 0.6776, 0.7161], ["Zn", 0.0095, 0.6626, 0.6461], ["O", 0.1771, 0.8405, 0.9655], ["Zn", 0.303, 0.8227, 0.8498], ["O", 0.3409, 0.1675, 0.9653], ["Zn", 0.666, 0.0383, 0.6959], ["O", 0.2677, 0.4873, 0.8104], ["Zn", 0.8347, 0.3519, 0.9452], ["O", 0.333, 0.6767, 0.964], ["Zn", 0.4949, 0.1681, 0.6446], ["Zn", 0.0534, 0.3731, 0.8935], ["O", 0.0031, 0.5054, 0.9649], ["O", 0.5397, 0.6264, 0.7308], ["Zn", 0.6203, 0.9862, 0.8387], ["O", 0.3261, 0.1463, 0.6221], ["Si", 0.473, 0.484, 0.6555], ["O", 0.9954, 0.9905, 0.9645], ["Zn", 0.4446, 0.6227, 0.8276], ["Zn", 0.9637, 0.5846, 0.8867], ["Zn", 0.6232, 0.0962, 0.7553], ["O", 0.8796, 0.99, 0.7619], ["O", 0.6645, 0.3347, 0.6204], ["Zn", 0.4932, 0.3332, 0.9439], ["Zn", 0.6602, 0.9809, 0.6424], ["O", 0.3385, 0.4901, 0.6701], ["Zn", 0.707, 0.5036, 0.6449], ["O", 0.3031, 0.7345, 0.7754], ["O", 0.7929, 0.8947, 0.8603], ["Zn", 0.1964, 0.0474, 0.8255], ["O", 0.1711, 0.8246, 0.6221], ["Zn", 0.1924, 0.5016, 0.642], ["O", 0.8286, 0.1724, 0.9637], ["Zn", 0.1619, 0.6531, 0.9419], ["Zn", 0.3094, 0.1559, 0.7532], ["Zn", 0.9349, 0.2954, 0.7401], ["O", 0.8324, 0.6666, 0.9649], ["O", 0.4862, 0.4876, 0.6209], ["O", 0.67, 0.3675, 0.8169], ["O", 0.1701, 0.646, 0.6675], ["Zn", 0.7692, 0.7958, 0.8245], ["O", 0.1166, 0.3181, 0.8604], ["Zn", 0.7888, 0.7393, 0.885], ["Zn", 0.9615, 0.977, 0.6958], ["O", 0.0412, 0.4157, 0.7033], ["Si", 0.2043, 0.3355, 0.9321], ["O", 0.9962, 0.4888, 0.8055], ["O", 0.5959, 0.9193, 0.7346], ["O", 0.8396, 0.667, 0.6209], ["Si", 0.4478, 0.1352, 0.8816], ["O", 0.8, 0.1799, 0.7815], ["O", 0.845, 0.5007, 0.6714], ["O", 0.4553, 0.0254, 0.8578], ["Zn", 0.2872, 0.9039, 0.7778], ["O", 0.789, 0.1732, 0.8485], ["O", 0.9895, 0.1287, 0.81], ["Zn", 0.6185, 0.4392, 0.8531], ["O", 0.3363, 0.6681, 0.6207], ["O", 0.5114, 0.8648, 0.6735], ["O", 0.6737, 0.4752, 0.7186], ["Zn", 0.9075, 0.033, 0.9311], ["Zn", 0.9961, 0.1538, 0.6468], ["O", 0.5087, 0.5144, 0.9636], ["O", 0.2226, 0.4919, 0.9203], ["O", 0.2033, 0.8745, 0.8166], ["Zn", 0.3503, 0.8225, 0.6465], ["Zn", 0.6151, 0.846, 0.8853], ["O", 0.2869, 0.0155, 0.679], ["O", 0.606, 0.5947, 0.8284], ["Zn", 0.1636, 0.5356, 0.7788], ["O", 0.9235, 0.8712, 0.9128], ["O", 0.8313, 0.1633, 0.622], ["O", 0.3421, 0.3307, 0.918], ["Zn", 0.0251, 0.68, 0.8183], ["Zn", 0.1229, 0.4771, 0.8378], ["O", 0.6652, 0.8412, 0.965], ["Zn", 0.8113, 0.8144, 0.6462], ["Zn", 0.6487, 0.0028, 0.9465], ["O", 0.2927, 0.6294, 0.715], ["O", 0.1711, 0.9518, 0.7481], ["Zn", 0.2504, 0.2536, 0.8777], ["Zn", 0.1652, 0.8833, 0.7076], ["O", 0.4904, 0.0003, 0.9648], ["Zn", 0.1063, 0.9204, 0.8926], ["O", 0.7257, 0.0208, 0.909]]}, "definitions": "The barrier for holes is the channel's valence edge less the insulator's, and that for electrons is the insulator's conduction edge less the channel's. By our own rule, the glass's valence edge passes over one filled level for every 20 anions, which in oxides usually puts it 0.2 to 0.7 eV under the highest, and with nitrogen can put it further. Its conduction edge passes over up to as many empty levels that are spread over fewer than ten atoms.", "run_times": ["r²SCAN and HSE06 on the channel's crystal (8 atoms): 8 s on 16 vCPUs (Intel Xeon).", "melt, quench and vibrations of the glass with PET-MAD, 6 runs (137 atoms): 2,350 to 3,089 s each on 4 vCPUs (AMD EPYC).", "r²SCAN relaxation of the glass in the DFT code, 6 runs (137 atoms): 147 to 1,502 s each on 16 vCPUs (AMD EPYC, Intel Xeon).", "levels of the glass in the DFT code, once with HSE06 and twice with dielectric-dependent PBE0, 6 runs (137 atoms): 474 to 1,198 s each on 16 vCPUs (AMD EPYC, Intel Xeon).", "melt and quench of the insulator on the channel with PET-MAD, 10 runs (308 atoms): 936 to 1,914 s each on 16 vCPUs (AMD EPYC, Intel Xeon).", "r²SCAN relaxation of the stack in the DFT code, 10 runs (404 atoms): 224 to 579 s each on 16 vCPUs (AMD EPYC, Intel Xeon)."]}